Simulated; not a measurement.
{"formula": "Y4BiSb2As", "space_group": "P2/m", "property": "band gap", "method": {"name": "HSE06, without phonons or spin–orbit coupling, but for the values that name the coupling", "program": "dft", "known_error": "In our tests HSE06 closed several narrow gaps, of up to 0.3 eV, and an optical one of 0.75 eV. A zero can also be false where the real crystal has a lower symmetry."}, "structure": {"cell": {"a": 7.487, "b": 4.32, "c": 7.507, "beta": 109.39}, "sites": [["Y", "2m", 0.2405, 0, 0.7373], ["Y", "2n", 0.2471, 0.5, 0.2593], ["Bi", "1a", 0, 0, 0], ["Sb", "1e", 0.5, 0.5, 0], ["Sb", "1g", 0.5, 0, 0.5], ["As", "1f", 0, 0.5, 0.5]], "relaxed_in": "r²SCAN+rVV10", "starting_structure": "a calculated one from the Alexandria database"}, "values": {"band_gap_eV": 0.0, "band_gap_with_spin_orbit_eV": 0.0}, "ground_state": {"method": "r²SCAN+rVV10", "program": "dft", "energy_above_hull_meV_per_atom": 33, "band_gap_eV": 0.0, "band_gap_with_spin_orbit_eV": 0.0, "magnetic_order": "none"}, "notes_on_the_results": {"notes": ["When HSE06 is made self-consistent with spin–orbit coupling, there is still no gap."]}, "run_times": {"this_property": ["HSE06 single point with band energies (8 atoms, 80 k-points, bands at 3 k-points): 32 s on 16 vCPUs (AMD EPYC).", "r²SCAN+SOC single point with band energies (8 atoms, 120 k-points, with a search for the band edges over many further k-points): 19 s on 16 vCPUs (AMD EPYC).", "HSE06+SOC single point with band energies (8 atoms, 80 k-points, bands at 1 k-point): 2.1 min on 32 vCPUs (AMD EPYC).", "r²SCAN single point (8 atoms, 48 k-points): 9 s on 4 vCPUs (AMD EPYC).", "r²SCAN single point (8 atoms, 384 k-points): 9 s on 16 vCPUs (AMD EPYC).", "r²SCAN single point with band energies (8 atoms, 224 k-points, bands at 297 k-points): 13 s on 16 vCPUs (AMD EPYC).", "Together these used 89 vCPU-minutes."]}}